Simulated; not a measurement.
{"material": "amorphous SiO₂/largely crystalline HfO₂ with an oxide layer of 50% Al and 50% Hg", "family": "dipole layers between amorphous silica and largely crystalline hafnia", "design": {"dopant": "Hg", "codopant": "Al", "share": 50}, "added_cations_1e14_per_cm2": {"Al": 3.63, "Hg": 3.63}, "method": "Learned potentials made this structure. NEP89 quenched the two films, and PET-MAD relaxed them, and then, with every mass set to 25 u, melted the middle of the stack at 5000 K, held it at 3200 K for 4.5 ps, cooled it to 1400 K in 9 ps and then to 100 K, and relaxed it. r²SCAN at 500 eV (PAW, Γ point, dipole correction) then relaxed it for up to 12 steps, towards 0.12 eV/Å. Atoms tagged 0 stayed where the potentials put them, and those tagged 2 moved as one body. The undoped stacks' and crystalline oxides' values were calculated beforehand in the DFT code, with the same PAW files. A threshold shift is the vacuum step of a blank, which is the same stack with a layer of HfO₂, less this stack's.", "check_against_measurements": "This method missed its check: for six elements, differences between mean shifts were 0.32 V off, where 0.25 was allowed and predicting no change gives 0.44. That supports a large change's direction, and not its size. The other quantities are unchecked. Measured with Al alone, in other stacks: +40 mV for each 10¹⁴/cm² (Suarez-Segovia et al., IEEE Electron Device Letters), and +0.12 V for 0.56 nm of its oxide (Zheng et al., IEEE Transactions on Electron Devices, 2022). No measured shift was compared for Hg.", "limits": "There is no silicon channel, gate metal or fixed charge, and the layer was put at the interface by hand. The potentials have no explicit long-range electrostatics. PET-MAD's energies favour large dipoles more than r²SCAN's do, so it probably exaggerates differences between layers. The slab's free faces can set its gap. The melt's height is fixed by an assumed volume for each oxide, which the added thickness mostly repeats.", "note": "This is one small glass. Its step scatters from glass to glass by 0.6 to 1.2 V, depending on the layer, so only the mean of many is a prediction. A state's shares are as the DFT code divides it among the atoms, and another division would give other shares.", "zero_of_the_shifts": "The blank only adds HfO₂ to HfO₂, which should shift nothing, yet its vacuum step lies 0.26 ± 0.05 V from that of the stack with no layer, for an unknown cause. So the zero of these shifts is unsure by about that much, and those from the blank were mostly more negative than the measured ones.", "threshold_shift_of_all_cells_V": {"mean": -0.323, "standard_error": 0.075, "cells": 103, "mean_from_the_stack_with_no_layer": -0.052}, "r2SCAN": {"vacuum_step_hafnia_less_silica_eV": 0.543, "slab_gap_eV": 2.451, "highest_filled_state_shares": {"Si": 0.0, "O": 0.95, "Hf": 0.05, "Al": 0.0, "Hg": 0.0}, "lowest_empty_state_shares": {"Si": 0.04, "O": 0.49, "Hf": 0.04, "Al": 0.02, "Hg": 0.41}, "threshold_shift_V": -2.159, "largest_force_left_eV_per_angstrom": 0.089, "dopants": {"Al": {"effective_coordination_number": 4.11, "oxygen_bond_angstrom": 1.796, "share_of_its_oxygens_on_Si": 0.0, "share_of_its_oxygens_on_Hf": 0.87}, "Hg": {"effective_coordination_number": 2.13, "oxygen_bond_angstrom": 2.049, "share_of_its_oxygens_on_Si": 0.22, "share_of_its_oxygens_on_Hf": 0.67}}, "Si_O_Si_bridges": 47, "oxygens_on_one_Si": 2, "O_O_bonds": 0}, "structure_from_the_learned_potentials": {"cell_angstrom": [10.5, 10.5, 29.0], "elements": "Si O Si O O O O O O Si O O O O Si Si O Si O Si O O O O Si O Si Si O O Si O O Si Si Si O O O Si O Si O O O Si Si Si Si O O O O O O O O O O O Si Si O O Si O O Si O O O O Hf O O O O O O O O O O O Hf Hf Hf O Hf O O O O O Hf Hf O O Hf O Hf O O O Hf O O O O Hf Hf O O Hf O O O O Hf Hf O O Hf Hf O O Hf O O Hf O O O Hf Hf O O O Hf O Hf O Hf O Al O O O O O O Hg Hg Al Hg O O Hg Al O Al O", "tags": "111010101100101011100001100001100000100110101101111001101110001000011100111121222112111212221112212122221211222122212111211211122111122112212222111111111111111111", "positions_angstrom": [[5.06, 9.557, 11.671], [0.103, 0.705, 10.323], [2.374, 8.649, 11.642], [9.895, 1.526, 6.272], [5.93, 2.768, 12.469], [2.95, 8.216, 5.55], [3.825, 8.747, 12.39], [3.954, 6.67, 8.975], [4.756, 2.01, 16.132], [0.133, 0.333, 11.897], [7.539, 0.433, 5.504], [5.524, 9.154, 5.475], [1.564, 7.239, 11.79], [8.316, 4.594, 7.916], [7.928, 9.389, 11.524], [4.426, 3.384, 8.798], [3.222, 2.595, 12.642], [7.209, 4.611, 9.08], [1.673, 2.68, 10.621], [0.412, 2.685, 6.815], [1.203, 8.597, 7.461], [1.874, 0.763, 8.44], [1.94, 2.366, 6.399], [7.456, 6.059, 9.842], [8.241, 6.236, 11.259], [10.326, 4.081, 6.25], [7.068, 9.426, 5.945], [8.041, 10.284, 8.545], [0.317, 2.795, 8.444], [5.251, 8.79, 10.233], [1.631, 2.839, 12.265], [9.375, 7.399, 7.496], [2.1, 6.208, 7.044], [9.219, 7.242, 5.878], [4.06, 9.236, 6.205], [2.875, 1.327, 7.25], [0.573, 1.649, 12.738], [3.12, 4.274, 8.47], [8.546, 5.795, 5.553], [6.517, 4.125, 11.736], [6.544, 9.591, 12.387], [1.636, 7.568, 6.272], [8.156, 7.794, 11.707], [5.764, 4.244, 8.445], [7.266, 3.6, 10.367], [4.537, 2.191, 11.776], [8.265, 1.59, 6.381], [4.069, 8.291, 9.221], [0.584, 6.746, 10.573], [4.482, 2.841, 10.306], [7.686, 10.016, 10.072], [0.289, 7.352, 5.345], [3.415, 0.221, 6.206], [9.838, 5.911, 11.17], [2.719, 8.802, 10.043], [9.588, 9.929, 8.209], [7.684, 5.147, 12.362], [4.597, 0.59, 11.58], [9.171, 10.177, 12.186], [7.849, 1.303, 7.959], [10.303, 8.498, 8.259], [2.657, 5.803, 8.519], [1.428, 5.868, 9.553], [7.112, 9.356, 7.577], [8.732, 4.411, 6.372], [4.313, 8.902, 7.756], [8.168, 8.371, 5.344], [1.014, 1.746, 9.461], [1.315, 9.732, 12.289], [10.464, 8.049, 9.814], [4.19, 2.051, 7.895], [7.878, 3.098, 5.879], [4.149, 4.197, 17.114], [9.688, 9.918, 14.749], [0.861, 5.946, 19.991], [4.149, 5.595, 15.458], [0.765, 4.176, 23.655], [7.358, 0.163, 15.507], [4.266, 4.176, 23.655], [0.766, 9.425, 23.656], [9.518, 1.767, 21.646], [4.44, 3.041, 18.886], [9.546, 8.567, 19.075], [7.766, 9.424, 23.655], [0.937, 10.015, 18.233], [7.836, 8.791, 14.869], [5.957, 6.49, 19.183], [4.268, 9.424, 23.655], [2.611, 6.716, 19.284], [6.017, 9.742, 21.836], [6.015, 1.769, 21.646], [9.518, 9.741, 21.835], [6.206, 0.525, 18.003], [5.766, 5.27, 17.69], [4.347, 7.709, 15.776], [2.516, 8.274, 23.226], [4.263, 6.984, 23.593], [4.157, 7.545, 17.834], [9.517, 3.025, 23.228], [6.094, 7.878, 14.763], [4.267, 5.61, 22.125], [7.769, 4.175, 23.656], [7.769, 6.983, 23.596], [4.268, 1.735, 23.602], [9.566, 6.606, 19.447], [2.516, 4.494, 21.837], [6.23, 8.486, 18.938], [0.687, 8.519, 16.748], [9.517, 4.489, 21.833], [6.017, 3.024, 23.229], [9.517, 8.274, 23.227], [0.51, 0.492, 19.912], [0.767, 6.983, 23.6], [4.268, 0.362, 22.13], [2.511, 7.02, 21.642], [9.143, 2.486, 15.636], [0.767, 1.734, 23.601], [4.51, 0.348, 20.011], [7.871, 9.591, 18.528], [4.263, 9.608, 18.446], [2.518, 1.772, 21.648], [4.267, 5.917, 20.057], [1.272, 9.625, 15.016], [2.517, 3.026, 23.23], [5.215, 5.112, 11.643], [0.292, 3.131, 18.962], [9.384, 1.9, 19.504], [6.018, 4.492, 21.838], [6.018, 7.018, 21.644], [5.96, 1.88, 19.541], [9.814, 6.113, 17.586], [2.743, 5.275, 17.934], [7.748, 5.905, 19.922], [7.768, 0.36, 22.128], [0.766, 5.611, 22.126], [9.147, 0.554, 17.812], [7.656, 2.878, 19.346], [7.767, 1.733, 23.598], [0.768, 0.362, 22.129], [2.472, 3.066, 16.427], [7.769, 5.609, 22.126], [9.52, 7.017, 21.644], [6.017, 8.275, 23.226], [2.518, 9.746, 21.838], [9.327, 0.78, 15.964], [4.79, 9.665, 16.404], [2.656, 8.141, 14.92], [2.816, 0.402, 17.715], [2.369, 8.756, 19.08], [9.491, 7.094, 14.777], [0.666, 0.559, 16.443], [10.499, 5.549, 13.879], [4.568, 5.322, 13.535], [9.822, 7.433, 16.514], [2.306, 2.867, 19.417], [8.268, 8.381, 16.732], [1.216, 4.245, 12.899], [0.426, 3.219, 16.211], [3.039, 1.4, 16.18], [7.779, 0.374, 20.063], [5.827, 0.631, 16.27], [2.623, 0.483, 14.774]]}, "structure_after_r2SCAN": {"cell_angstrom": [10.5, 10.5, 29.0], "elements": "Si O Si O O O O O O Si O O O O Si Si O Si O Si O O O O Si O Si Si O O Si O O Si Si Si O O O Si O Si O O O Si Si Si Si O O O O O O O O O O O Si Si O O Si O O Si O O O O Hf O O O O O O O O O O O Hf Hf Hf O Hf O O O O O Hf Hf O O Hf O Hf O O O Hf O O O O Hf Hf O O Hf O O O O Hf Hf O O Hf Hf O O Hf O O Hf O O O Hf Hf O O O Hf O Hf O Hf O Al O O O O O O Hg Hg Al Hg O O Hg Al O Al O", "tags": "111010101100101011100001100001100000100110101101111001101110001000011100111121222112111212221112212122221211222122212111211211122111122112212222111111111111111111", "positions_angstrom": [[5.094, 9.502, 11.638], [0.052, 0.744, 10.316], [2.394, 8.657, 11.59], [9.895, 1.526, 6.272], [6.006, 2.693, 12.427], [2.95, 8.216, 5.55], [3.827, 8.76, 12.359], [3.954, 6.67, 8.975], [4.93, 1.433, 16.223], [0.137, 0.331, 11.887], [7.539, 0.433, 5.504], [5.524, 9.154, 5.475], [1.596, 7.24, 11.765], [8.316, 4.594, 7.916], [7.953, 9.382, 11.566], [4.426, 3.384, 8.798], [3.31, 2.414, 12.626], [7.211, 4.616, 9.085], [1.754, 2.617, 10.595], [0.412, 2.685, 6.815], [1.203, 8.597, 7.461], [1.874, 0.763, 8.44], [1.94, 2.366, 6.399], [7.47, 6.058, 9.86], [8.27, 6.221, 11.278], [10.326, 4.081, 6.25], [7.068, 9.426, 5.945], [8.041, 10.284, 8.545], [0.317, 2.795, 8.444], [5.291, 8.704, 10.218], [1.742, 2.735, 12.24], [9.375, 7.399, 7.496], [2.1, 6.208, 7.044], [9.219, 7.242, 5.878], [4.06, 9.236, 6.205], [2.875, 1.327, 7.25], [0.619, 1.632, 12.726], [3.12, 4.274, 8.47], [8.546, 5.795, 5.553], [6.556, 4.093, 11.74], [6.545, 9.528, 12.385], [1.636, 7.568, 6.272], [8.215, 7.777, 11.76], [5.764, 4.244, 8.445], [7.29, 3.592, 10.35], [4.624, 2.115, 11.724], [8.265, 1.59, 6.381], [4.091, 8.275, 9.214], [0.596, 6.744, 10.575], [4.513, 2.853, 10.3], [7.722, 9.978, 10.082], [0.289, 7.352, 5.345], [3.415, 0.221, 6.206], [9.864, 5.89, 11.166], [2.745, 8.806, 9.997], [9.588, 9.929, 8.209], [7.726, 5.111, 12.357], [4.704, 0.54, 11.412], [9.176, 10.204, 12.225], [7.849, 1.303, 7.959], [10.303, 8.498, 8.259], [2.657, 5.803, 8.519], [1.421, 5.865, 9.538], [7.112, 9.356, 7.577], [8.732, 4.411, 6.372], [4.313, 8.902, 7.756], [8.168, 8.371, 5.344], [1.007, 1.735, 9.458], [1.322, 9.734, 12.143], [10.468, 8.042, 9.806], [4.19, 2.051, 7.895], [7.878, 3.098, 5.879], [4.291, 3.652, 17.242], [9.81, 9.372, 14.773], [0.993, 5.347, 20.101], [4.274, 5.086, 15.585], [0.893, 3.547, 23.784], [7.524, -0.382, 15.62], [4.394, 3.548, 23.784], [0.894, 8.797, 23.784], [9.646, 1.138, 21.774], [4.573, 2.437, 18.983], [9.666, 7.944, 19.17], [7.894, 8.796, 23.783], [1.064, 9.392, 18.384], [7.979, 8.224, 14.974], [6.102, 5.894, 19.339], [4.395, 8.796, 23.784], [2.742, 6.125, 19.414], [6.145, 9.114, 21.964], [6.142, 1.14, 21.775], [9.645, 9.113, 21.963], [6.328, -0.067, 18.129], [5.899, 4.713, 17.817], [4.467, 7.199, 15.866], [2.643, 7.646, 23.355], [4.391, 6.356, 23.722], [4.233, 6.992, 17.898], [9.645, 2.396, 23.357], [6.214, 7.379, 14.792], [4.395, 4.981, 22.254], [7.896, 3.547, 23.785], [7.897, 6.355, 23.724], [4.396, 1.106, 23.731], [9.694, 5.988, 19.579], [2.644, 3.865, 21.966], [6.347, 7.88, 19.044], [0.786, 7.903, 16.862], [9.645, 3.86, 21.962], [6.145, 2.396, 23.358], [9.645, 7.645, 23.355], [0.61, -0.138, 20.027], [0.894, 6.354, 23.728], [4.396, -0.266, 22.258], [2.638, 6.392, 21.77], [9.317, 1.912, 15.702], [0.895, 1.106, 23.73], [4.632, -0.27, 20.128], [7.985, 9.002, 18.672], [4.388, 9.028, 18.546], [2.646, 1.144, 21.776], [4.396, 5.331, 20.178], [1.348, 9.092, 15.186], [2.644, 2.398, 23.359], [5.239, 5.054, 11.703], [0.427, 2.496, 19.103], [9.498, 1.302, 19.64], [6.146, 3.864, 21.966], [6.145, 6.389, 21.772], [6.088, 1.274, 19.684], [9.861, 5.504, 17.702], [2.872, 4.682, 18.068], [7.88, 5.29, 20.053], [7.896, -0.269, 22.257], [0.894, 4.983, 22.254], [9.186, -0.003, 17.926], [7.768, 2.277, 19.491], [7.894, 1.105, 23.726], [0.896, -0.267, 22.258], [2.643, 2.501, 16.5], [7.897, 4.98, 22.255], [9.648, 6.389, 21.772], [6.144, 7.646, 23.354], [2.646, 9.117, 21.967], [9.388, 0.209, 16.076], [4.944, 9.118, 16.494], [2.79, 7.644, 14.987], [2.939, -0.203, 17.772], [2.492, 8.175, 19.218], [9.53, 6.597, 14.92], [0.713, -0.063, 16.607], [10.646, 5.275, 13.906], [4.612, 5.037, 13.63], [9.889, 6.857, 16.684], [2.447, 2.253, 19.52], [8.363, 7.835, 16.847], [1.424, 4.182, 12.832], [0.621, 2.562, 16.237], [3.233, 0.836, 16.267], [7.899, -0.237, 20.196], [5.996, 0.067, 16.398], [2.651, -0.011, 14.87]]}, "run_times": ["melt and quench of 2 cells with the learned potential PET-MAD, 64 runs (162 atoms): 2,296 to 6,358 s each on 4 vCPUs (AMD EPYC, Intel Xeon).", "r²SCAN relaxation, 126 runs (162 atoms): 115 to 1,462 s each on 16 vCPUs (AMD EPYC, Intel Xeon).", "HSE06 single point, 4 runs (162 atoms): 617 to 666 s each on 16 vCPUs (AMD EPYC)."]}